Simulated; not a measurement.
{"title": "H₂O forming from OH and a neighbouring OH, on bare wurtzite ZnO(10-10) (after 2 HF)", "sort": "an anion's removal by a neighbour's proton", "process": "chemical etching, by neutral molecules or atoms in a vacuum, with no ions, light or solvent", "equation": "*OH + *OH → *O + H₂O(g)", "notation": "A star marks an atom that is bound to the rest of the solid, a dot a dangling bond, and (g) one molecule or atom in the gas.", "surface": "bare wurtzite ZnO(10-10). The surface had already been through *Zn + *O + HF(g) → *Zn–F + *O–H. Then came *Zn + *O + HF(g) → *Zn–F + *O–H. Each earlier step gave the lowest such product that a search found, whatever its barrier. Their halogens were then tried in other places nearby, which gave no form over 0.1 eV lower.", "series": [{"series": "An anion takes a neighbour's proton and leaves (the earlier steps: 2 × HF)", "what_changes": "the surface and its site", "here": "bare wurtzite ZnO(10-10); OH"}], "method": {"slab": "The slab was cut from the bulk crystal, with 4 bilayers, of which the lowest 2 are held. Its back is bare and relaxed. For this record DFT relaxed all but the 64 held atoms of the slab's 132 (Zn₆₄H₂O₆₄F₂), in a periodic cell of 12.90 by 10.39 Å at 90° (1.34 nm²) that is 22.5 Å high. The cell's sides and the held atoms' places were set beforehand, with our DFT code, another plane-wave PAW code.", "dft": "Plane-wave PAW DFT in VASP 6.6.1, with a cutoff of 500 eV, the Γ point alone, Gaussian smearing of 0.01 eV and a dipole correction. Each gas is one molecule in a box, at the same cutoff. The PAW datasets are VASP's F_GW_new, H_GW, O_GW_new and Zn_GW, whose projectors are applied in real space on slabs. Structures were converged on r²SCAN+rVV10's own forces, to 0.03 eV/Å unless a doubt says otherwise, by our optimiser, in which a learned potential only chooses the next point. Each energy is then a single point from a fresh start, with its total moment held at a whole number. Where a closed shell on a slab had orbitals that polarise easily, or a narrow gap, a start with opposed moments was tried too, and a triplet if that won, if the gap was narrow or, in r²SCAN+rVV10, if one atom had filled and empty levels close together. A molecule with a small gap was tried at other total moments. Other methods began from r²SCAN+rVV10's moments, and on a slab kept an open shell's total. The lowest state is given, and that search can miss a lower one. The values in HSE06-D3(BJ), rev-vdW-DF2 and RPBE are such single points on r²SCAN+rVV10's structures, and not those methods' own minima or saddles. RPBE has no dispersion term, so can put a state that dispersion binds, as it does a large adsorbed molecule, far too high. Short launches in RPBE start each run, seed its spins, and print the charges of r²SCAN+rVV10's orbitals, which they then hold still. Their energies and forces, of which VASP can warn, aren't used. HSE06's exact exchange is on VASP's coarser grid (PRECFOCK = Fast), which by an estimate puts about 1% of such cases off by 0.02 to 0.05 eV, or over 10% of a small value.", "search": "Paths were searched with the potential PET-MAD (PET-MAD-S 1.6, learned from r²SCAN without spin), with D3(BJ) added. From 2 choices of reacting atoms it relaxed 96 poses with the bonds half made, tried to climb from 2 of them to saddles, and drove the bonds from 10 other starts, and found 11 paths, repeats included. 3 of the lowest paths were then tried in DFT. The record gives the lowest, preferring those without side reactions. Each saddle has a negative curvature in DFT, and was followed down on both sides. A lower path, or another reaction altogether, may exist. Beside those counts, a second search from 22 new starts, with another learned potential, offered DFT one further path. The path that is given came from it. The lowest product was also sought by a second search, from new starts.", "zero_point_terms": "They are harmonic, from the vibrations of 17 atoms at and around the reacting bonds, with all the others held. DFT's are from central differences of 0.03 Å, which soften the turning of an X–H, so that a free H₂'s or HF's reads up to about 200i cm⁻¹. "}, "known_errors": ["This sort of step hasn't been checked against measurements. Where 17 saddles from the same search were set against experiments, mostly for small molecules on silicon and metals, r²SCAN+rVV10's energy from the gas was off by 0.38 eV on average (70% of their mean size), and too low in 16. These checks, and any counts of repeated searches, are from calculations in our DFT code, another code. The quickest 26 of 28 steps that were searched afresh in both codes had the same sort of outcome, though in one a search found only a part of the path. Their r²SCAN+rVV10 barriers and other energies differed by a mean 0.018 eV (under 2%), and by at most 0.05 eV but for two reaction energies (0.13 and 0.28 eV), whose searches probably found different products. The other 2 weren't compared.", "In a random 44 steps with a whole barrier, a harder search from another seed moved that by a mean 0.04 eV (3%), and lowered no highest saddle by over 0.05 eV, but in two it found only a barrier 0.3 or 0.5 eV (5 or 48%) higher. Of eight with a partial or stray path, it lowered one by 1.05 eV (75% of those barriers' mean). Of 11 with no barrier, it gave a saddle in one. ", "Energies are electronic ones, extrapolated to no smearing, with no zero-point, thermal or entropy terms and no spin–orbit coupling. They hold for this slab and coverage, and the slab's size wasn't varied for this case.", "A surface that earlier steps prepared may not be in its lowest form. "], "reacting_bonds": {"mechanism_searched": "A proton moves from OH to OH, which leaves as H₂O.", "site_and_mechanism": "directly", "bonds_to_form": ["O121–H132"], "bonds_to_break": ["O123–H132"], "bonds_free_to_break_or_stay": ["O121–Zn97", "O121–Zn99", "O121–Zn113"]}, "outcome": "One saddle was found on the path. The step's largest rise is from the surface before the step to the products apart. Once what leaves is taken away, F129 moves by 1.1 Å and bonds to Zn99. No path with both motions was calculated, and one may rise higher.", "values": [{"quantity": "barrier", "definition": "The energy of the saddle less that of the surface before the step.", "eV": {"r²SCAN+rVV10": 1.78, "HSE06-D3(BJ)": 1.84, "rev-vdW-DF2": 1.65, "RPBE": 1.6}, "agreement": "The slab's 3 methods with dispersion span 0.19 eV, or 11% of r²SCAN+rVV10's value.", "zero_point_term_to_add_eV": {"r²SCAN+rVV10": -0.14}}, {"quantity": "reverse barrier", "definition": "The energy of the saddle less that of the path's end.", "eV": {"r²SCAN+rVV10": 1.2, "HSE06-D3(BJ)": 1.34, "rev-vdW-DF2": 1.16, "RPBE": 1.14}, "agreement": "The slab's 3 methods with dispersion span 0.18 eV, or 15% of r²SCAN+rVV10's value.", "zero_point_term_to_add_eV": {"r²SCAN+rVV10": -0.1}}, {"quantity": "largest rise", "definition": "Each method's own largest rise from one state to a later one, between the reactants and the products, among the states that it calculated. In r²SCAN+rVV10 it's from the surface before the step to the products apart. In r²SCAN+rVV10 its surface after the step lies 0.55 eV above the lowest product found, so a better way to the gas may need up to that much less.", "eV": {"r²SCAN+rVV10": 2.17, "HSE06-D3(BJ)": 2.23, "rev-vdW-DF2": 2.09, "RPBE": 1.79}, "agreement": "The slab's 3 methods with dispersion span 0.14 eV, or 6% of r²SCAN+rVV10's value.", "zero_point_term_to_add_eV": {"r²SCAN+rVV10": -0.12}}, {"quantity": "reaction energy", "definition": "The energy of the products apart less that of the surface before the step. It's negative where the step releases energy. The surface after was relaxed from this path's end, and may not be in its lowest form.", "eV": {"r²SCAN+rVV10": 2.17, "HSE06-D3(BJ)": 2.23, "rev-vdW-DF2": 2.09, "RPBE": 1.79}, "agreement": "The slab's 3 methods with dispersion agree on the sign, and span 0.14 eV, or 6% of r²SCAN+rVV10's value. RPBE, without dispersion, has the same sign as r²SCAN+rVV10.", "zero_point_term_to_add_eV": {"r²SCAN+rVV10": -0.12}}, {"quantity": "reaction energy to the lowest product found", "definition": "The same equation's energy, to the lowest product of a separate search over sites and conformers, which a learned potential proposed and DFT relaxed. No path to that product was calculated. This case's series take this value. Its route or site: directly. In it Zn97 is bonded to O127, O106, O89 and F129; Zn99 is bonded to O123, O108, O91 and F129; Zn113 is bonded to F131, O105, O107 and F129; O123 is bonded to Zn99, Zn115 and Zn101. The lowest product also has Zn97–F129, Zn99–F129 and Zn113–F129 formed, and Zn114–F129 parted, which its energy includes.", "eV": {"r²SCAN+rVV10": 1.62, "HSE06-D3(BJ)": 1.58, "rev-vdW-DF2": 1.46, "RPBE": 1.01}, "agreement": "The slab's 3 methods with dispersion agree on the sign, and span 0.16 eV, or 10% of r²SCAN+rVV10's value. RPBE, without dispersion, has the same sign as r²SCAN+rVV10."}, {"quantity": "reaction energy before anything leaves", "definition": "The energy of the path's end less that of the surface before the step.", "eV": {"r²SCAN+rVV10": 0.58, "HSE06-D3(BJ)": 0.5, "rev-vdW-DF2": 0.49, "RPBE": 0.46}, "agreement": "The slab's 3 methods with dispersion agree on the sign, and span 0.09 eV, or 16% of r²SCAN+rVV10's value. RPBE, without dispersion, has the same sign as r²SCAN+rVV10.", "zero_point_term_to_add_eV": {"r²SCAN+rVV10": -0.04}}, {"quantity": "desorption energy of what leaves", "definition": "The energy of the products apart less that of the path's end. It includes the surface's relaxation afterwards, and no barrier to it was searched for. In r²SCAN+rVV10 its surface after the step lies 0.55 eV above the lowest product found, so a better way to the gas may need up to that much less.", "eV": {"r²SCAN+rVV10": 1.59, "HSE06-D3(BJ)": 1.73, "rev-vdW-DF2": 1.6, "RPBE": 1.33}, "agreement": "The slab's 3 methods with dispersion agree on the sign, and span 0.14 eV, or 9% of r²SCAN+rVV10's value. RPBE, without dispersion, has the same sign as r²SCAN+rVV10.", "zero_point_term_to_add_eV": {"r²SCAN+rVV10": -0.08}}], "rate_constants": {"about": "log₁₀ of rates in s⁻¹ over one saddle at one site, by harmonic transition-state theory. Each takes its method's energies, and r²SCAN+rVV10's quantum vibrations of the atoms that the zero-point terms cover, with those under 50 cm⁻¹ raised to that. The spread is that of the methods with dispersion. It isn't the whole error, since tunnelling, other paths, anharmonic motion and the other atoms' entropy are left out. None is given where a barrier is too low for the theory, or from a molecule that the method binds by under 3kT. They haven't been checked against measurements, and aren't rates of growth or etching.", "tables": [{"of": "From the surface before the step over the saddle. The products lie above this saddle, so the whole step can be far slower.", "rates": [{"celsius": 25, "log10_per_second": {"r²SCAN+rVV10": -14.8, "HSE06-D3(BJ)": -15.8, "rev-vdW-DF2": -12.6, "RPBE": -11.8}, "spread_in_decades": 3.2}, {"celsius": 250, "log10_per_second": {"r²SCAN+rVV10": -2.7, "HSE06-D3(BJ)": -3.3, "rev-vdW-DF2": -1.5, "RPBE": -1.0}, "spread_in_decades": 1.8}, {"celsius": 600, "log10_per_second": {"r²SCAN+rVV10": 3.7, "HSE06-D3(BJ)": 3.4, "rev-vdW-DF2": 4.5, "RPBE": 4.8}, "spread_in_decades": 1.1}]}, {"of": "Backwards from the path's end over the saddle.", "rates": [{"celsius": 25, "log10_per_second": {"r²SCAN+rVV10": -5.9, "HSE06-D3(BJ)": -8.3, "rev-vdW-DF2": -5.2, "RPBE": -4.9}, "spread_in_decades": 3.1}, {"celsius": 250, "log10_per_second": {"r²SCAN+rVV10": 2.3, "HSE06-D3(BJ)": 1.0, "rev-vdW-DF2": 2.7, "RPBE": 2.9}, "spread_in_decades": 1.7}, {"celsius": 600, "log10_per_second": {"r²SCAN+rVV10": 6.8, "HSE06-D3(BJ)": 6.0, "rev-vdW-DF2": 7.0, "RPBE": 7.1}, "spread_in_decades": 1.0}]}]}, "states": {"about": "All of these are r²SCAN+rVV10's, unless a key names another method. An atom's number is its place in the cell, and a bonded neighbour is any atom within about 1.3 times the sum of the covalent radii, which at a saddle can be a mere contact. Energies count from the surface before the step, with any arriving gas far away. An imaginary wavenumber is from DFT's curvature along a direction that the optimiser's model gave, so its size is roughly a lower limit. Stiff vibrations are the harmonic ones above 1300 cm⁻¹, of the atoms around the reacting bonds alone. A slab's gap and edges are those of the whole thin slab at its k-points, surface states and underside included, so they aren't the material's own. Where a molecule has no bound empty level, its LUMO is a state of its box. The dipole is the whole cell's, and is positive where its positive end is on top. Bader's charges are from VASP's smooth valence density, in basins that critic2 found, and in tests lay up to 0.23 e from those of our DFT code (about 6% of Si's, and 10% of H's). ", "in_order": [{"state": "the surface before the step", "is": "a minimum", "energy_eV": 0.0, "lengths_Å": {"O121–H132": 3.24, "O123–H132": 0.97, "O121–Zn97": 2.02, "O121–Zn99": 1.98, "O121–Zn113": 1.99}, "stiff_vibrations_per_cm": [2913, 3738], "bonded_neighbours_Å": {"Zn97": "O127 1.90, O106 1.94, O89 1.99, O121 2.02", "Zn99": "O108 1.92, O91 1.93, O121 1.98, O123 2.02", "Zn113": "O107 1.95, O105 1.96, O121 1.99, F131 2.00", "O121": "H130 1.01, Zn99 1.98, Zn113 1.99, Zn97 2.02", "O123": "H132 0.97, Zn99 2.02, Zn101 2.04, Zn115 2.08", "H132": "O123 0.97"}, "bader_charges_e": {"Zn97": 1.27, "Zn99": 1.29, "Zn113": 1.34, "O121": -1.31, "O123": -1.3, "H132": 0.66}, "gap_eV": {"r²SCAN+rVV10": 1.25, "HSE06-D3(BJ)": 2.53}, "band_edges_from_the_vacuum_eV": {"r²SCAN+rVV10": {"highest_filled": -6.2, "lowest_empty": -4.95}, "HSE06-D3(BJ)": {"highest_filled": -7.05, "lowest_empty": -4.51}}, "dipole_e_Å": -0.23}, {"state": "the path's start", "is": "a minimum", "energy_eV": 0.0, "lengths_Å": {"O121–H132": 3.23, "O123–H132": 0.97, "O121–Zn97": 2.01, "O121–Zn99": 1.98, "O121–Zn113": 1.99}}, {"state": "the saddle", "is": "a saddle", "energy_eV": 1.78, "lengths_Å": {"O121–H132": 1.2, "O123–H132": 1.29, "O121–Zn97": 3.03, "O121–Zn99": 2.08, "O121–Zn113": 2.04}, "angles_deg": {"O123–H132–O121": 149, "Zn97–O121–H132": 154, "Zn99–O121–H132": 67, "Zn113–O121–H132": 103}, "imaginary_wavenumber_per_cm": 1102, "stiff_vibrations_per_cm": [1496, 1586, 2749], "bonded_neighbours_Å": {"Zn97": "O127 1.86, O106 1.89, O89 1.95", "Zn99": "O91 1.89, O108 1.91, O123 1.99, O121 2.08", "Zn113": "O105 1.96, O107 1.96, O121 2.04, F131 1.98", "O121": "H130 1.02, H132 1.20, Zn113 2.04, Zn99 2.08", "O123": "Zn101 1.97, Zn115 1.98, Zn99 1.99", "H132": "O121 1.20"}, "bader_charges_e": {"Zn97": 1.23, "Zn99": 1.25, "Zn113": 1.34, "O121": -1.33, "O123": -1.27, "H132": 0.62}, "gap_eV": {"r²SCAN+rVV10": 1.25, "HSE06-D3(BJ)": 2.52}, "dipole_e_Å": -0.37}, {"state": "the path's end", "is": "a minimum", "energy_eV": 0.58, "lengths_Å": {"O121–H132": 1.04, "O123–H132": 3.34, "O121–Zn97": 2.04, "O121–Zn99": 2.04, "O121–Zn113": 3.33}, "stiff_vibrations_per_cm": [1638, 2047, 2533], "bonded_neighbours_Å": {"Zn97": "O127 1.89, O106 1.97, O89 1.99, O121 2.04", "Zn99": "O123 1.89, O108 1.97, O91 1.99, O121 2.04", "Zn113": "F131 1.86, O105 1.99, O107 1.99, O122 2.02", "O121": "H132 1.04, H130 1.07, Zn97 2.04, Zn99 2.04", "O123": "Zn115 1.85, Zn99 1.89, Zn101 1.92", "H132": "O121 1.04"}, "bader_charges_e": {"Zn97": 1.28, "Zn99": 1.28, "Zn113": 1.33, "O121": -1.35, "O123": -1.21, "H132": 0.71}, "gap_eV": {"r²SCAN+rVV10": 1.27, "HSE06-D3(BJ)": 2.55}, "dipole_e_Å": -0.42, "other_bonds_since_the_reactants": "Zn113–O122 formed, and Zn115–F131 parted"}, {"state": "the surface after the step", "is": "a minimum", "bonded_neighbours_Å": {"Zn97": "O127 1.91, O106 1.95, O89 2.08, F131 2.06", "Zn99": "O123 1.91, O108 1.96, O91 2.10, F131 2.07, F129 2.31", "Zn113": "O107 1.85, O105 1.85, F131 1.99", "O123": "Zn115 1.84, Zn99 1.91, Zn101 1.94"}, "bader_charges_e": {"Zn97": 1.33, "Zn99": 1.34, "Zn113": 1.29, "O123": -1.21}, "gap_eV": {"r²SCAN+rVV10": 1.24, "HSE06-D3(BJ)": 2.51}, "band_edges_from_the_vacuum_eV": {"r²SCAN+rVV10": {"highest_filled": -5.97, "lowest_empty": -4.74}, "HSE06-D3(BJ)": {"highest_filled": -6.77, "lowest_empty": -4.26}}, "dipole_e_Å": -0.05, "other_bonds_since_the_reactants": "Zn97–F131, Zn99–F129 and Zn99–F131 formed, and Zn115–F131 parted"}, {"state": "the leaving gas", "is": "a molecule of H₂O", "lengths_Å": {"O121–H132": 0.96}, "stiff_vibrations_per_cm": [1628, 3779, 3882], "bonded_neighbours_Å": {"O121": "H132 0.96, H130 0.96", "H132": "O121 0.96"}, "bader_charges_e": {"O121": -1.24, "H132": 0.61}, "homo_lumo_gap_eV": {"r²SCAN+rVV10": 7.19, "HSE06-D3(BJ)": 7.96}}]}, "structures": {"about": "Positions in Å of the reacting groups and the atoms that hold them, with the vacuum along +z. The minima and saddles are r²SCAN+rVV10's. The slab is periodic in its plane, so two bonded atoms may be printed a cell apart.", "the path's start": "O89 12.91 4.51 12.57; O91 16.13 4.54 12.50; Zn97 12.83 5.19 14.45; Zn99 16.10 5.20 14.31; Zn101 19.41 5.19 14.46; O105 13.03 1.96 14.51; O106 12.94 7.13 14.38; O107 16.10 1.91 14.17; O108 16.16 7.12 14.34; Zn113 14.69 2.54 15.37; Zn115 17.59 2.42 15.30; O121 14.53 4.52 15.30; O122 14.55 -0.72 15.31; O123 17.71 4.49 15.32; O127 11.29 4.52 15.35; H130 14.58 5.14 16.10; F131 16.19 2.46 16.70; H132 17.60 4.75 16.25", "the saddle": "O89 12.92 4.53 12.61; O91 16.11 4.52 12.40; Zn97 12.64 5.31 14.38; Zn99 16.24 5.24 14.14; Zn101 19.25 5.08 14.61; O105 13.08 2.01 14.55; O106 12.89 7.18 14.32; O107 16.13 1.89 14.15; O108 16.11 7.13 14.33; Zn113 14.76 2.42 15.45; Zn115 17.61 2.43 15.32; O121 15.19 4.40 15.72; O122 14.55 -0.71 15.29; O123 17.57 4.41 15.37; O127 11.29 4.50 15.37; H130 14.78 5.15 16.27; F131 16.24 2.04 16.72; H132 16.38 4.39 15.89", "the path's end": "O89 12.93 4.56 12.61; O91 16.11 4.56 12.60; Zn97 12.87 5.26 14.47; Zn99 16.18 5.27 14.46; Zn101 19.37 5.15 14.53; O105 12.90 1.90 14.38; O106 12.98 7.23 14.37; O107 16.14 1.90 14.37; O108 16.07 7.23 14.37; Zn113 14.52 1.62 15.48; Zn115 17.69 2.77 15.03; O121 14.52 4.94 15.60; O122 14.52 -0.38 15.22; O123 17.72 4.59 15.33; O127 11.32 4.59 15.34; H130 14.53 5.78 16.27; F131 14.55 2.85 16.87; H132 14.54 4.08 16.18"}, "run_times": ["search for the lowest product with the learned potential PET-MAD and D3(BJ), 3 runs (130 to 132 atoms): 192 to 350 s each on 16 vCPUs (AMD EPYC, Intel Xeon).", "r²SCAN+rVV10 relaxation in VASP, with the learned potential PET-MAD choosing the steps, 11 runs (128 to 132 atoms): 644 to 2,110 s each on 32 vCPUs (AMD EPYC, Intel Xeon).", "r²SCAN+rVV10 single point in VASP, after a rough start in RPBE, 16 runs (128 to 132 atoms): 534 to 8,072 s each on 32 vCPUs (AMD EPYC, Intel Xeon).", "r²SCAN+rVV10 relaxation of a molecule in VASP, with the learned potential PET-MAD choosing the steps, 2 runs (2 to 3 atoms): 78 to 112 s each on 8 vCPUs (AMD EPYC).", "r²SCAN+rVV10 single point of a molecule in VASP, after a rough start in RPBE, 2 runs (2 to 3 atoms): 94 to 99 s each on 8 vCPUs (AMD EPYC).", "relaxations with the learned potential PET-MAD and D3(BJ), 3 runs (129 to 132 atoms): 164 to 486 s each on 8 vCPUs (AMD EPYC).", "search for the step's paths with the learned potential PET-MAD and D3(BJ) (132 atoms): 710 s on 16 vCPUs (AMD EPYC).", "starts for a second search with the learned potential PET-MAD and D3(BJ) (132 atoms): 347 s on 8 vCPUs (AMD EPYC).", "searches for saddles and their ends with a learned potential, and not DFT (132 atoms): 19 s on one shared H100.", "single points on a second search's paths with the learned potential PET-MAD and D3(BJ) (132 atoms): 70 s on 4 vCPUs (AMD EPYC).", "r²SCAN+rVV10 search for saddles and their ends in VASP, with the learned potential PET-MAD choosing the steps (132 atoms): 9,884 s on 32 vCPUs (Intel Xeon).", "first guesses at the step's saddles with the learned potential PET-MAD and D3(BJ) (132 atoms): 372 s on 16 vCPUs (Intel Xeon).", "relaxations with a learned potential, and not DFT (129 atoms): 7 s on one shared H100.", "checks of the proposed structures with the learned potential PET-MAD and D3(BJ) (132 atoms): 38 s on 8 vCPUs (AMD EPYC).", "rev-vdW-DF2 single point in VASP, after a rough start in RPBE, 5 runs (129 to 132 atoms): 641 to 1,066 s each on 16 vCPUs (AMD EPYC, Intel Xeon).", "RPBE single point in VASP, after a rough start in RPBE, 5 runs (129 to 132 atoms): 445 to 905 s each on 16 vCPUs (AMD EPYC, Intel Xeon).", "HSE06-D3(BJ) single point in VASP, after a rough start in RPBE, 5 runs (129 to 132 atoms): 1,115 to 1,881 s each on 32 vCPUs (AMD EPYC, Intel Xeon).", "rev-vdW-DF2 single point of a molecule in VASP, after a rough start in RPBE (3 atoms): 29 s on 8 vCPUs (Intel Xeon).", "RPBE single point of a molecule in VASP, after a rough start in RPBE (3 atoms): 17 s on 8 vCPUs (Intel Xeon).", "HSE06-D3(BJ) single point of a molecule in VASP, after a rough start in RPBE (3 atoms): 23 s on 8 vCPUs (Intel Xeon).", "r²SCAN+rVV10 force constants by finite differences in VASP, 4 runs (129 to 132 atoms): 11,132 to 37,439 s each on 32 vCPUs (AMD EPYC).", "r²SCAN+rVV10 force constants by finite differences in VASP (3 atoms): 304 s on 8 vCPUs (Intel Xeon)."]}